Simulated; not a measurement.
{"formula": "La6BiO12", "space_group": "R-3", "property": "surface energy and work function", "of": {"face": "(1 4 -5 0)", "termination": "2 O, with La6BiO8 at 0.38 Å beneath it as cut"}, "method": {"name": "r²SCAN on a slab", "program": "dft", "known_error": "In our r²SCAN tests on four faces of Fe and Ni, work functions were 0.25 to 1.0 eV too low, and Fe's mean surface energy matched measurement; other magnets' are untested."}, "notes": ["The slab was started in the crystal's magnetic order, and no other was tried at the face.", "The surface stress is rough: in our test on one face of a metal, it went from 0.8 to 1.9 N/m with the mesh and the thickness.", "The cut breaks 12.6 La–O (2.36 to 2.70 Å) and 2.5 Bi–O (2.13 Å) bonds per nm², for the two new faces together.", "The slab is bare and stoichiometric. A learned potential (PET-OMat) chose its cut and starting positions, from which r²SCAN relaxed it. A reconstruction may have been missed, and no other thickness was tried.", "The values leave out spin–orbit coupling.", "The remaining notes are on the crystal's structure and ground state.", "Without a U, r²SCAN can turn an insulating oxide or halide with moments into a metal.", "r²SCAN can give a metal moments that are too large, or that the real one lacks, and can choose the wrong order."], "caution": "Some of these results are doubtful; see the notes after them.", "structure": {"cell": {"a": 10.459, "c": 9.963}, "sites": [["La", "18f", 0.0495, 0.2576, 0.652], ["Bi", "3a", 0, 0, 0], ["O", "18f", 0.0371, 0.226, 0.4027], ["O", "18f", 0.0425, 0.1933, 0.8915]], "relaxed_in": "r²SCAN", "starting_structure": "a calculated one from the Alexandria database", "slab": {"atoms": 114, "thickness_A": 11.9, "surface_cell": {"a": 9.96, "b": 16.32, "gamma": 78.3}}}, "values": {"surface_energy_J_per_m2": 0.88, "work_function_eV": null, "tensile_surface_stress_averaged_over_directions_N_per_m": 0.6, "outer_atoms_move_out_from_slab_middle_A": {"O": -0.18}}, "ground_state": {"method": "r²SCAN", "program": "dft", "energy_above_hull_meV_per_atom": 36, "magnetic_order": "ferromagnetic"}, "notes_on_the_results": {"notes": ["The crystal has next to no gap, but the slab has one of 0.73 eV, and its Fermi level is taken at the middle of that. So its levels are unreliable, and aren't given as values.", "By its gap, even the slab's middle seems to have lost the crystal's carriers. So the surface energy and stress may depend on the slab's thickness, and needn't be a thick crystal's.", "The remaining notes are on the crystal's structure and ground state.", "The ground state's Fermi level lies less than 0.1 eV below a gap of about 2.4 eV, with 1 hole between them for every 19 atoms."]}, "run_times": {"this_property": ["The learned potential PET-OMat, first guess at the structure, which DFT may not use (19 atoms): 11 s on 4 vCPUs (Intel Xeon).", "The learned potential PET-OMat, screening and relaxations of candidate slabs, 6 runs: from 11 s (at most 96 atoms) to 4.4 min (at most 96 atoms, 13 faces) on 16 vCPUs (AMD EPYC), summing to 10 min.", "r²SCAN relaxation in a fixed cell, 3 runs (spin-polarised, cell with vacuum, 8 steps): from 7.6 min (76 atoms, 18 k-points) to 12 min (114 atoms, 12 k-points) on 16 vCPUs (AMD EPYC), summing to 30 min.", "r²SCAN single point, 6 runs (spin-polarised): from 2.0 min (19 atoms, 672 k-points) to 9.3 min (114 atoms, 24 k-points, cell with vacuum) on 16 vCPUs (AMD EPYC), summing to 31 min.", "r²SCAN single point with band energies, 3 runs (spin-polarised, cell with vacuum): from 6.9 min (76 atoms, 32 k-points, bands at 17 k-points) to 13 min (114 atoms, 24 k-points, bands at 11 k-points) on 16 vCPUs (AMD EPYC), summing to 33 min.", "Together these used 28 vCPU-hours.", "These runs were for 3 cuts of its faces together."]}}